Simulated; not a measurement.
{"formula": "MnSb2N4H8S4", "space_group": "C2/c", "property": "magnetic ground state among collinear orders", "method": {"name": "r²SCAN+rVV10", "program": "dft", "known_error": "On insulators without a U in our tests, it told rightly whether a magnet has a net moment or is an antiferromagnet in 124 of 135, missed measured ordered moments by 0.4 μB on average, and gave an order to 9 of 22 that really have none. Its competing phases and elements may have used one too. Put on one zero, their energies agreed within 0.13 meV per atom in nine of ten, but about one magnetic run in fifty ended in another state."}, "notes": ["The moments are spins alone, and a site's is that within a sphere whose radius is about 0.4 of its atom's shortest bond.", "The values with spin–orbit coupling rest on a further run, with no atom moved and the spins started along c. All the others leave it out.", "Without a U, the gap in r²SCAN+rVV10 of a compound with moments on an open d shell can be several times too narrow."], "caution": "Some of these results are doubtful; see the notes after them.", "structure": {"cell": {"a": 19.521, "b": 4.354, "c": 11.715, "beta": 92.6}, "sites": [["Mn", "4a", 0, 0, 0], ["Sb", "8f", 0.1973, 0.1344, 0.1397], ["N", "8f", 0.0352, 0.3629, 0.3789], ["N", "8f", 0.0682, 0.3669, 0.9269], ["H", "8f", -0.009, 0.4367, 0.3377], ["H", "8f", 0.0658, 0.2674, 0.3195], ["H", "8f", 0.0975, 0.2732, 0.8653], ["H", "8f", 0.1008, 0.4482, 0.9906], ["S", "8f", 0.0947, 0.1707, 0.6538], ["S", "8f", 0.2055, 0.2512, 0.3458]], "relaxed_in": "r²SCAN+rVV10", "starting_structure": "a measured one from the Crystallography Open Database"}, "values": {"magnetic_order": "antiferromagnetic", "kind_of_order_is_decided_in_this_method": true, "net_moment_μB_per_formula_unit": 0.0, "site_moments_μB": {"Mn": [4.22, -4.22]}, "with_spin_orbit": {"sizes_of_spin_moments_μB": {"Mn": 4.21}}, "without_it_on_the_same_k_points": {"sizes_of_spin_moments_μB": {"Mn": 4.22}}, "list_of_orders": [{"order": "spins opposed in all of the Mn–Mn pairs at 4.35 Å, all at 5.86 Å and half at 10.00 Å", "energy_meV_per_magnetic_atom": -1.2}, {"order": "the ground state's order (spins opposed in none of the Mn–Mn pairs at 4.35 Å, all at 5.86 Å and none at 10.00 Å)", "energy_meV_per_magnetic_atom": -1.1}, {"order": "spins opposed in all of the Mn–Mn pairs at 4.35 Å, none at 5.86 Å and half at 10.00 Å", "energy_meV_per_magnetic_atom": -0.8}, {"order": "spins opposed in none of the Mn–Mn pairs at 4.35 Å, all at 5.86 Å and all at 10.00 Å", "energy_meV_per_magnetic_atom": -0.8}, {"order": "parallel spins", "energy_meV_per_magnetic_atom": 0}]}, "ground_state": {"method": "r²SCAN+rVV10", "program": "dft", "energy_above_hull_meV_per_atom": 109}, "notes_on_the_results": {"notes": ["By their coarse meshes of k-points, the list's energies can be several meV off.", "Spins are parallel out to 4.35 Å, and opposed in all of the Mn–Mn pairs at 5.86 Å and in all at 7.30 Å. The spins form alternating (001) layers, 5.9 Å apart.", "This is the lowest state found from eight collinear starts. The list's distances and energies, per Mn, are from rougher runs with fewer k-points, on the structure relaxed from parallel spins. With the full k-points, and relaxed only where that promised a gain, this state lies 1.2 meV per Mn below parallel spins. Relaxing this order promised next to no gain, so its structure is the one to which the parallel start relaxed. The order that is lowest in the list has no final run to set against this one, so the pattern of the opposed spins is in doubt. The list leaves out further states, from −0.6 up."]}}